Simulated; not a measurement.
{"formula": "K2TlNpTe4", "space_group": "P2/m", "property": "magnetic ground state among collinear orders", "method": {"name": "r²SCAN+rVV10", "program": "dft", "known_error": "On compounds of Ce, Yb and the actinides in our tests, it told rightly whether a magnet has a net moment or is an antiferromagnet in 29 of 41, and gave moments to 30 of 43 that have no magnetic order."}, "notes": ["The moments are spins alone, and a site's is that within a sphere whose radius is about 0.4 of its atom's shortest bond.", "A label such as Te1 counts that element's sites, in the structure's order.", "The values with spin–orbit coupling rest on a further run, with no atom moved and the spins started along c. All the others leave it out. A small change in an actinide's spin doesn't show that the coupling matters little.", "A partly filled 5f shell has several states in r²SCAN, and a calculation can end in one that is up to 0.1 eV per atom above the lowest, with another gap and another ranking of the magnetic orders. In our tests, r²SCAN's volumes for metals with moments on uranium, plutonium or americium ran from 6% too small to 15% too large.", "The moments on neptunium are the spins alone, without the orbital moment, which opposes the spin and is usually as large or larger. The real moments on neptunium, and their order, may be quite different, and in many such metals they vanish.", "The fillings of the 5f orbitals in these states weren't compared, so some of the difference between them may not be a coupling of the spins.", "DFT can miss strong correlation in the 5f bands of neptunium, so the real states at the Fermi level may be quite different.", "r²SCAN+rVV10 can give a metal moments that are too large, or that the real one lacks, and can choose the wrong order."], "caution": "Some of these results are doubtful; see the notes after them.", "values": {"magnetic_order": "antiferromagnetic", "kind_of_order_is_decided_in_this_method": true, "net_moment_μB_per_formula_unit": 0.0, "site_moments_μB": {"Np": [3.62, -3.62], "Te1": [0.07, -0.07], "Te2": [0.1, -0.1]}, "with_spin_orbit": {"sizes_of_spin_moments_μB": {"Np": 3.33}}, "without_it_on_the_same_k_points": {"sizes_of_spin_moments_μB": {"Np": 3.62}}, "list_of_orders": [{"order": "the ground state's order (spins opposed in none of the Np–Np pairs at 4.45 Å, all at 8.06 Å and none at 8.51 Å)", "energy_meV_per_magnetic_atom": -84}, {"order": "spins opposed in none of the Np–Np pairs at 4.45 Å, all at 8.06 Å and all at 8.51 Å", "energy_meV_per_magnetic_atom": -10.2}, {"order": "parallel spins", "energy_meV_per_magnetic_atom": 0}, {"order": "spins opposed in none of the Np–Np pairs at 4.45 Å, none at 8.06 Å and all at 8.51 Å", "energy_meV_per_magnetic_atom": 0.5}, {"order": "spins opposed in all of the Np–Np pairs at 4.45 Å, none at 8.06 Å and none at 8.51 Å", "energy_meV_per_magnetic_atom": 18.5}]}, "structure": {"cell": {"a": 8.099, "b": 4.435, "c": 8.489, "beta": 107.85}, "sites": [["K", "1a", 0, 0, 0], ["K", "1e", 0.5, 0.5, 0], ["Tl", "1f", 0, 0.5, 0.5], ["Np", "1g", 0.5, 0, 0.5], ["Te", "2m", 0.239, 0, 0.7061], ["Te", "2n", 0.2707, 0.5, 0.2829]], "relaxed_in": "r²SCAN+rVV10", "starting_structure": "a calculated one from the Alexandria database"}, "ground_state": {"method": "r²SCAN+rVV10", "program": "dft", "energy_above_hull_meV_per_atom": 52}, "notes_on_the_results": {"notes": ["By their coarse meshes of k-points, the list's energies can be several meV off.", "Spins are parallel out to 4.44 Å, and opposed in all of the Np–Np pairs at 8.10 Å and in none at 8.49 Å. The spins form alternating (100) layers, 7.7 Å apart.", "This is the lowest state found from eight collinear starts. The list's distances and energies, per Np, are from rougher runs with fewer k-points, on the structure to which parallel spins first relaxed. With the two compared states relaxed and with the full k-points, this state lies 59 meV per Np below parallel spins. The list leaves out further states, from +21 up.", "Spin–orbit coupling takes the ground state's density of states at the Fermi level from 0.19 to 0.39 per eV per atom."]}}